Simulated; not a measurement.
{"formula": "CuScAs2O7", "space_group": "C2", "property": "surface energy and band edges", "of": {"face": "(2 0 1)", "termination": "half a plane of CuSc, with As at 0.42 Å beneath it as cut"}, "method": {"name": "r²SCAN on a slab", "program": "dft"}, "notes": ["The cut leaves half of one plane on each side, and a face that ends in a whole plane can have very different values.", "The cut breaks 5.3 Sc–O (2.02 to 2.14 Å), 3.6 As–O (1.69 Å) and 3.6 Cu–O (2.12 to 2.17 Å) bonds per nm², for the two new faces together.", "The slab is bare and stoichiometric. A learned potential (PET-OMat) chose its cut and starting positions, from which r²SCAN relaxed it, with its middle held.", "The remaining notes are on the crystal's structure and ground state.", "r²SCAN binds monovalent Cu in oxides too weakly against divalent Cu and the metal, by about 0.1 eV for each Cu atom in our test against measurement. So it makes Cu₂O unstable against CuO and Cu, though the real one is stable.", "r²SCAN puts Cu's and Ag's filled d levels too high, so such a compound's gap is typically 0.8 to 1.5 eV too narrow, and can close."], "caution": "Some of these results are doubtful; see the notes after them.", "structure": {"cell": {"a": 6.86, "b": 8.476, "c": 4.922, "beta": 103.93}, "sites": [["Cu", "2a", 0, 0, 0], ["Sc", "2a", 0, 0.6251, 0], ["As", "4c", 0.2104, 0.2865, 0.4104], ["O", "2b", 0, 0.2044, 0.5], ["O", "4c", 0.1155, 0.8075, 0.2853], ["O", "4c", 0.1559, 0.4624, 0.2656], ["O", "4c", 0.246, 0.1485, 0.1795]], "relaxed_in": "r²SCAN", "starting_structure": "a calculated one from the Open Quantum Materials Database", "slab": {"atoms": 176, "thickness_A": 19.7, "surface_cell": {"a": 8.48, "b": 13.28, "gamma": 90.0}}}, "values": {"surface_energy_J_per_m2": null, "ionisation_energy_eV": null, "electron_affinity_eV": null}, "ground_state": {"method": "r²SCAN", "program": "dft", "energy_above_hull_meV_per_atom": 60, "magnetic_order": "none"}, "notes_on_the_results": {"notes": ["More than 3.5 Å below the face, neighbouring atoms move 1.3 Å against each other as the slab relaxes, so it may no longer be a piece of this crystal. So its figures are unreliable, and none is given as a value."], "on_the_method": {"known_error": "None applies, since it gives no value."}}, "run_times": {"this_property": ["The learned potential PET-OMat, first guess at the structure, which DFT may not use (11 atoms): 9 s on 4 vCPUs (AMD EPYC).", "The learned potential PET-OMat, screening and relaxations of candidate slabs, 3 runs (at most 128 atoms): from 3.2 min (1 face) to 11 min (14 faces) on 16 vCPUs, summing to 18 min.", "r²SCAN relaxation in a fixed cell (66 atoms, 12 k-points, cell with vacuum, 7 steps): 6 s on one H100 GPU.", "r²SCAN relaxation in a fixed cell, 8 runs (cell with vacuum): from 79 s (88 atoms, 8 k-points, 9 steps) to 35 min (176 atoms, 15 k-points, 13 steps) on 16 vCPUs, summing to 68 min.", "r²SCAN single point (66 atoms, 56 k-points, cell with vacuum): 6 s on one H100 GPU.", "r²SCAN single point, 4 runs: from 41 s (11 atoms, 275 k-points) to 7.1 min (22 atoms, 784 k-points) on 4 vCPUs (Intel Xeon), summing to 13 min.", "r²SCAN single point, 12 runs: from 14 s (66 atoms, 9 k-points, cell with vacuum) to 8.6 min (110 atoms, 56 k-points, cell with vacuum) on 16 vCPUs, summing to 55 min.", "r²SCAN single point with band energies, 2 runs (cell with vacuum): 7.5 min (176 atoms, 35 k-points, bands at 14 k-points) and 12 min (110 atoms, 56 k-points, bands at 16 k-points) on 16 vCPUs.", "r²SCAN single point with band energies, 2 runs (11 atoms, bands at 1 k-point): 28 s (135 k-points) and 30 s (144 k-points) on 4 vCPUs (Intel Xeon).", "HSE06 single point with band energies (11 atoms, 135 k-points, bands at 3 k-points): 21 s on 16 vCPUs (Intel Xeon).", "HSE06 single point (66 atoms, 9 k-points, cell with vacuum): 4.2 min on 16 vCPUs (Intel Xeon).", "Together these used 45 vCPU-hours and 13 s of an H100.", "These runs were for 4 cuts of its faces together."]}}